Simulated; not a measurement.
{"formula": "Ti3NiIr2ZnAl2", "space_group": "Amm2", "property": "orbital make-up of the electronic states", "method": {"name": "r²SCAN, with Löwdin's projections of the states", "program": "our DFT code", "known_error": "In our tests on 61 crystals, our DFT code and VASP agreed within 0.05 eV on a centre and 1 point on a share nine times in ten, but another choice of orbitals often changes a share by 10 to 60% of itself, and typically moves a centre by 0.1 eV, or by 0.3 for an early metal's d and 0.7 for a metal's p."}, "notes": ["Our DFT code projects the states on free atoms' orbitals, made orthogonal by Löwdin's method, and our own script averages over energy, so counts and shares are approximate.", "A shell's centre is the mean energy of the middle 80% of its filled states, over all its element's atoms, and its marks are the means around their 10% and 90% points. Its count includes its share of the bonds, so a formally empty shell has one too.", "In our tests against measurement (in arXiv:1505.05245 and arXiv:2007.11150), r²SCAN put the d states of Zn and Cd 1.6 to 3.2 eV too high.", "Energies are from the Fermi level, and states are counted down to −12 eV, or −17 for Ti 3d, Zn 3d and Al 3p. A shell may have gaps between its marks, so its centre is a mean and needn't be a level. Weight in a distant band can pull a mark far out, and the centre too.", "Densities of states are of both spins, and are converged to about 5%, except beside narrow peaks and in dips. Those at the Fermi level are averaged over about 0.1 eV, so beside a steep edge they take in its tail.", "The rest of the states lies in shells that aren't named, such as most elements' outer s, or in no orbital, as between the atoms. Most metals' empty p shells aren't projected on, so their neighbours' counts and shares take in part of that weight.", "These states are calculated without spin–orbit coupling, which would split Ir 5d."], "values": {"filled_shells": {"Ti 3d": {"electrons_per_atom": 2.9, "centre_eV": -2.14, "lower_mark_eV": -5.0, "upper_mark_eV": -0.3}, "Ni 3d": {"electrons_per_atom": 8.9, "centre_eV": -2.17, "lower_mark_eV": -3.4, "upper_mark_eV": -1.0}, "Ir 5d": {"electrons_per_atom": 8.0, "centre_eV": -3.35, "lower_mark_eV": -5.0, "upper_mark_eV": -1.8}, "Zn 3d": {"electrons_per_atom": 9.9, "centre_eV": -7.25, "lower_mark_eV": -7.4, "upper_mark_eV": -6.8}, "Al 3p": {"electrons_per_atom": 2.5, "centre_eV": -3.37, "lower_mark_eV": -6.8, "upper_mark_eV": -0.5}}, "states_at_the_fermi_level_per_eV_per_atom": 0.5, "mean_states_per_eV_per_atom_in_ranges_from_the_fermi_level": {"−1.5 to 0 eV": 0.65, "−0.3 to 0 eV": 0.7, "0 to 0.3 eV": 0.35, "0 to 1.5 eV": 0.64}, "shares_at_the_fermi_level_percent": {"Ti 3d": 46, "Al 3p": 17, "Ir 5d": 11, "Ni 3d": 11, "the rest": 15}, "states_at_the_fermi_level_per_eV_per_atom_of_its_element": {"Ti 3d": 0.69, "Ni 3d": 0.49, "Ir 5d": 0.25, "Zn 3d": 0.01, "Al 3p": 0.39}}, "structure": {"cell": {"a": 2.977, "b": 12.3, "c": 7.16}, "sites": [["Ti", "2a", 0, 0, 0], ["Ti", "4d", 0, 0.1908, 0.4052], ["Ni", "2a", 0, 0, 0.6026], ["Ir", "4e", 0.5, 0.1702, 0.0983], ["Zn", "2b", 0.5, 0, 0.3308], ["Al", "4e", 0.5, 0.1313, 0.7367]], "relaxed_in": "r²SCAN", "starting_structure": "a calculated one from the Open Quantum Materials Database"}, "ground_state": {"method": "r²SCAN", "program": "our DFT code", "energy_above_hull_meV_per_atom": 26, "magnetic_order": "none"}, "notes_on_the_results": {"notes": ["Within 1.5 eV of the Fermi level the density of states, per eV and atom and averaged over about 0.1 eV, is highest (1.43) at the upper end of that range. Within 1.5 eV of the Fermi level it is lowest (0.26) at +0.25 eV."]}, "run_times": {"this_property": ["Our DFT code, r²SCAN single point with density of states (9 atoms, 432 k-points, 2,662-point k-mesh for the density of states): 41 s on 16 vCPUs (AMD EPYC)."]}}